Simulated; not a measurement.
{"formula": "CsBaTaSe4", "space_group": "P2_1/m", "property": "electric field gradients and quadrupole couplings", "method": {"name": "r²SCAN+rVV10", "program": "dft", "known_error": "In our tests on 74 crystals, 83 quadrupole couplings of various elements lay typically 10% from the measured ones, and within 25% four times in five, though small ones can be far off."}, "notes": ["The gradients are for atoms at rest. Vzz is the tensor's principal value of largest size. A coupling is the size of eQVzz/h, for the isotope's tabulated quadrupole moment Q (Stone, IAEA, INDC(NDS)-0833, 2021). A site's number counts its element's sites in the structure's order.", "Spin–orbit coupling is left out, which can move the gradients at and beside Ta. In our tests it moved some heavy elements' by next to nothing, and Bi's in Bi₂Se₃ by over half.", "The remaining notes are on the crystal's structure and ground state.", "The gap in r²SCAN+rVV10 is typically 20 to 30% too narrow, by our tests."], "caution": "Some of these results are doubtful; see the notes after them.", "structure": {"cell": {"a": 7.071, "b": 7.29, "c": 10.097, "beta": 109.79}, "sites": [["Cs", "2e", 0.1826, 0.25, 0.4162], ["Ba", "2e", 0.2811, 0.25, 0.9669], ["Ta", "2e", 0.6818, 0.25, 0.7985], ["Se", "2e", 0.8631, 0.25, 0.0473], ["Se", "2e", 0.9031, 0.25, 0.6654], ["Se", "4f", 0.464, 0.51, 0.747]], "relaxed_in": "r²SCAN+rVV10", "starting_structure": "a calculated one from the Alexandria database"}, "values": {"sites": {"Cs": {"Vzz_1e21_V_per_m2": 3.23, "asymmetry": 0.23, "isotope": "133Cs", "quadrupole_coupling_size_MHz": 0.268, "highest_NQR_line_MHz": 0.057}, "Ba": {"Vzz_1e21_V_per_m2": -6.46, "asymmetry": 0.89, "Vzz_axis": "at 23° to its shortest bond (to Se)", "isotope": "137Ba", "quadrupole_coupling_size_MHz": 36.9, "highest_NQR_line_MHz": 20.7}, "Ta": {"Vzz_1e21_V_per_m2": -8.62, "asymmetry": 0.0, "isotope": "181Ta", "quadrupole_coupling_size_MHz": 661, "highest_NQR_line_MHz": 142}, "Se1": {"Vzz_1e21_V_per_m2": -2.44, "asymmetry": 0.11}, "Se2": {"Vzz_1e21_V_per_m2": 3.19, "asymmetry": 0.31}, "Se3": {"Vzz_1e21_V_per_m2": -2.64, "asymmetry": 0.44}}}, "ground_state": {"method": "r²SCAN+rVV10", "program": "dft", "energy_above_hull_meV_per_atom": 0, "magnetic_order": "none"}, "notes_on_the_results": {"notes": ["Where the asymmetry is near 1, Vzz's sign and axis say little."]}, "run_times": {"this_property": ["r²SCAN+rVV10 single point with electric field gradients (14 atoms, 90 k-points): 22 s on 16 vCPUs (Intel Xeon)."]}}